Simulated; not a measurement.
{"formula": "Mn3N", "space_group": "Amm2", "property": "pair of antisites", "of": {"defect": "Mn and N on each other's sites", "ends_as": "another defect, in which an exchanged atom lies far from the site that it was given", "charge": 0}, "method": {"name": "r²SCAN supercell, relaxed in a fixed cell", "program": "dft", "known_error": "It wasn't checked against measurement; in our tests larger cells changed it by up to 0.52 eV, and may change it by more where the two atoms aren't neighbours or leave their sites."}, "notes": ["Two nearby atoms of unlike elements, from among Mn and N, were exchanged in an antiferromagnetic supercell of 64 atoms that repeats every 10.0 Å, and all atoms were relaxed in the fixed cell.", "An element's sites are numbered in the order in which the structure lists them.", "The remaining notes are on the crystal's structure and ground state.", "r²SCAN can give a metal moments that are too large, or that the real one lacks, and can choose the wrong order.", "r²SCAN's large moments on Mn made several metals' volumes over 5% too large in our tests."], "caution": "Some of these results are doubtful; see the notes after them.", "structure": {"cell": {"a": 6.872, "b": 2.938, "c": 4.759}, "sites": [["Mn", "2a", 0, 0, 0], ["Mn", "4c", 0.3178, 0, 0.3898], ["N", "2b", 0.5, 0, 0.7201]], "relaxed_in": "r²SCAN", "starting_structure": "a calculated one from the Open Quantum Materials Database"}, "values": {"energy_to_exchange_two_nearby_atoms_eV": 5.1}, "ground_state": {"method": "r²SCAN", "program": "dft", "energy_above_hull_meV_per_atom": 57, "magnetic_order": "antiferromagnetic"}, "notes_on_the_results": {"notes": ["The cheapest pair that stays exchanged is Mn1–N (3.88 Å), whose exchange takes 5.10 eV.", "The exchanged N ends 1.8 Å and the exchanged Mn ends 1.1 Å from the site that it was given, so the energy is that of what the swap turns into, and not of a plain pair of antisites. The distances that shorten by 0.4 Å or more, to under 3.6 Å, are 1 Mn–Mn from 3.42 to 2.49 Å, 1 Mn–N from 3.63 to 1.93 Å, 4 Mn–N from 2.80 to 1.99 Å, 2 Mn–N from 2.68 to 2.05 Å, 1 Mn–Mn from 3.42 to 2.80 Å, 1 Mn–Mn from 3.69 to 2.86 Å and 4 more, which may include new bonds. In all, 1 N and 1 Mn move by 1.1 to 1.8 Å.", "The exchanged atoms' moments: Mn +2.3 μB, against −3.9 on its own site. Each is counted in a sphere whose size follows the atom's shortest bond, so part of a change can come from that. It has a net moment of 7.35 μB.", "A learned potential (PET-OMat) finds the crystal itself ready to distort, which may be its own error, so DFT started from the undistorted crystal. Other minima weren't looked for, and one may be lower. Also relaxed: Mn1–N (3.69 Å), 0.54 eV higher. That comparison is only on the relaxation's coarser k-points. Mn2–N (2.01 Å), Mn2–N (2.09 Å), Mn2–N (3.42 Å) and Mn2–N (3.56 Å) don't count, since on relaxing one of the two atoms goes back to its own site, or to another site of its element, or a like atom takes the site that it left. But the exchange of Mn2–N (2.01 Å) then leaves another defect, with an atom of N 3.8 Å from the nearest N site. That takes only about 0.4 eV, on the relaxation's k-points and with no further check, so the crystal may disorder more easily than its swap suggests. The relaxation kept any symmetry that the pair has, which may be all that stops its atoms from going back.", "The remaining notes are on the crystal's structure and ground state.", "The crystal's relaxation began in space group P-6m2 with 4 atoms in the primitive cell, and didn't keep that symmetry."]}, "run_times": {"this_property": ["The learned potential PET-OMat, relaxations of a supercell with an antisite pair, 2 runs (64 atoms): 57 s (4 defect positions) and 66 s (2 defect positions) on 16 vCPUs (AMD EPYC).", "r²SCAN relaxation in a fixed cell, 7 runs (64 atoms, 3×3×3 k-mesh, spin-polarised): from 6.3 min (6 steps) to 23 min (24 steps) on 16 vCPUs, summing to 1.7 h.", "r²SCAN single point, 8 runs (spin-polarised): from 66 s (8 atoms, 1,536 k-points) to 12 min (64 atoms, 192 k-points) on 16 vCPUs (Intel Xeon), summing to 35 min.", "r²SCAN single point (8 atoms, 216 k-points, spin-polarised): 28 s on 4 vCPUs (Intel Xeon).", "Together these used 37 vCPU-hours.", "Its runs, timed or not, include those on the perfect crystal."]}}